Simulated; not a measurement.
{"formula": "Pd2AgAl8", "space_group": "C2/m", "property": "Bader charges", "method": {"name": "r²SCAN, with Bader's analysis of the density", "program": "our DFT code", "known_error": "In our tests on over 100 crystals, our DFT code's and VASP's mean charges of an element differed by 0.01 e in the median, and by about 0.3 e at most, in perchlorates, where our DFT code's match a calculation with all the electrons."}, "notes": ["A Bader charge is not an oxidation state: in a salt it's usually smaller, and in an alloy it also counts how the atoms share the space.", "Our own script averages the atoms' charges, and gives any maximum of the density on a bond between two like atoms of a non-metal or metalloid to those atoms.", "Electrons between the atoms, as in an electride, count as an atom's unless the density has a maximum there."], "caution": "Some of these results are doubtful; see the notes after them.", "structure": {"cell": {"a": 7.009, "b": 14.138, "c": 4.82, "beta": 132.55}, "sites": [["Pd", "4g", 0, 0.3401, 0], ["Ag", "2a", 0, 0, 0], ["Al", "4h", 0, 0.102, 0.5], ["Al", "4i", 0.4499, 0, 0.7004], ["Al", "8j", 0.2475, 0.3181, 0.7516]], "relaxed_in": "r²SCAN", "starting_structure": "a calculated one from the Alexandria database"}, "values": {"mean_charges_e": {"Pd": -3.05, "Ag": -1.54, "Al": null}, "mean_basin_volumes_Å3": {"Pd": 29.2, "Ag": 23.7, "Al": 11.2}, "electrons_outside_the_atoms_per_formula_unit": null}, "ground_state": {"method": "r²SCAN", "program": "our DFT code", "energy_above_hull_meV_per_atom": 54, "magnetic_order": "none"}, "notes_on_the_results": {"notes": ["The density has maxima away from the nuclei, whose 0.86 electrons per formula unit belong to no atom.", "Some are so faint that a small change of the density could remove them. Al has +1.06 e with them and about +0.96 without, so its charge is not settled.", "The basins leave out 2% of the cell, where the density is under 0.001 electrons per bohr³ or belongs to no atom."]}, "run_times": {"this_property": ["Our DFT code, r²SCAN single point with Bader charges (11 atoms, 480 k-points): 13 s on 16 vCPUs (AMD EPYC)."]}}